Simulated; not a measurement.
{"formula": "Bi2TiO5", "space_group": "Cmc2_1", "property": "spontaneous polarisation and its reversal", "method": {"name": "r²SCAN, by the Berry phase along a path from a relaxed non-polar structure, at 0 K", "program": "The DFT code, with our own scripts for that structure, the path, the branch and the barrier", "known_error": "In our tests on 22 ferroelectric phases, the polarisation at 0 K was typically 28% from the one measured at finite temperature and usually too high, by half or more in all five with barriers under 5 meV per atom. At worst it was 6.6 times the measured one in SrBi₂Ta₂O₉ and 3.5 times in Sn₂P₂S₆, or 1.9 and 2.3 times other published values, which we took up only after seeing those misses. No measurement tests the barrier or the field."}, "notes": ["The polarisation is the change from the reference, a non-polar structure halfway to the reversed crystal, on the one branch that the Berry phase follows over 7 points of a path from there to the crystal, which are interpolated and not relaxed. It is the charge that this route carries, and one that moves other atoms, or turns whole molecules, can give another size or the opposite sign.", "The reference was relaxed with its symmetry held, and is given with its own axes, origin and order of sites.", "The reference is the top of the path. Another route could be easier.", "The ideal field comes from the path's steepest slope of the energy against the polarisation, with the whole crystal turning over at once. Real crystals switch at far lower fields, by moving the walls between domains, if they don't break down first.", "Where a cation has a lone pair, as Pb, Bi and Sn can, r²SCAN can greatly overstate the polar distortion, as it did in PbTiO₃ and Sn₂P₂S₆.", "The values leave out spin–orbit coupling.", "The remaining notes are on the crystal's structure and ground state.", "With spin–orbit coupling a gap in r²SCAN is usually too narrow, so it needn't be nearer the real one than the gap without."], "caution": "The crystal's structure or ground state is in some doubt; see the notes after the results.", "values": {"spontaneous_polarisation_μC_per_cm2": 36.6, "switching_barrier_upper_bound_meV_per_atom": 19.9, "polar_well_depth_upper_bound_meV_per_atom": 19.9, "ideal_switching_field_upper_bound_MV_per_cm": 8.5, "its_components_along_the_axes_μC_per_cm2": {"c": 36.6}, "quanta_between_branches_μC_per_cm2": {"c": 35.9}, "shifts_along_the_polarisation_Å": {"Bi": 0.32, "Ti": 0.06, "O1": 0.41, "O2": -0.31, "O3": 0.11}, "reference_band_gap_eV": 3.0, "reference_energy_above_the_crystal_meV_per_atom": 19.9, "reference_structure": {"space_group": "Cmcm", "cell": {"a": 15.949, "b": 5.668, "c": 5.646}, "sites": [["Bi", "8g", 0.1711, 0.3017, 0.25], ["Ti", "4c", 0, 0.7975, 0.25], ["O", "4a", 0, 0, 0], ["O", "8e", 0.2536, 0, 0], ["O", "8g", 0.0954, 0.633, 0.25]]}}, "structure": {"cell": {"a": 15.947, "b": 5.596, "c": 5.563}, "sites": [["Bi", "8b", 0.1693, 0.2062, 0], ["Ti", "4a", 0, 0.3085, 0.4529], ["O", "4a", 0, 0.421, 0.7652], ["O", "8b", 0.094, 0.1464, 0.3861], ["O", "8b", 0.2456, 0.03, 0.7121]], "relaxed_in": "r²SCAN", "starting_structure": "a calculated one from the Materials Project"}, "ground_state": {"method": "r²SCAN", "program": "dft", "energy_above_hull_meV_per_atom": 13, "magnetic_order": "none"}, "notes_on_the_results": {"notes": ["The shifts of the crystal's sites run from the reference to the crystal, and are measured from the mean of the O atoms. The largest shift in any direction is 0.60 Å, of O.", "The path has a gap at every point that was calculated.", "The remaining notes are on the crystal's structure and ground state.", "Only estimates put some other structures of this formula higher, so one may still be lower. They rest partly on a stored DFT result in the DFT code's r²SCAN+rVV10, shifted by a fit to the scale of the DFT code's r²SCAN, and partly on a structure that a learned potential relaxed, and DFT didn't.", "Without spin–orbit coupling, a wide gap in r²SCAN of an oxide of Bi is typically within about 10% of the measured edge of absorption."]}, "run_times": {"this_property": ["r²SCAN relaxation (16 atoms, 36 k-points, 9 steps): 54 s on 4 vCPUs (Intel Xeon).", "r²SCAN single point (16 atoms, 160 k-points): 14 s on 4 vCPUs (Intel Xeon).", "r²SCAN single point with band energies (16 atoms, 36 k-points, bands at 63 k-points): 7 s on 16 vCPUs (Intel Xeon).", "r²SCAN single point with band energies (16 atoms, 36 k-points, bands at 11 k-points): 9 s on 4 vCPUs (Intel Xeon).", "r²SCAN single point with Berry-phase polarisation, 7 runs (16 atoms, 5×5×5 k-mesh): 69 to 88 s each on 4 vCPUs (Intel Xeon), summing to 9.8 min.", "Together these used 46 vCPU-minutes."]}}